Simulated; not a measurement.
{"formula": "InPS4", "space_group": "I-4", "property": "relaxed structure and ground state", "method": {"name": "vdW-DF2", "program": "VASP 6.6.1", "in_general": "The crystal is relaxed with density functional theory in VASP, a plane-wave PAW code, using vdW-DF2, a nonlocal van der Waals functional, with spin. DFT starts from a learned potential's guess (PET-MAD or PET-OMat) where that lies near the starting structure, and from the starting structure too where the guess goes far. A few collinear magnetic orders are tried wherever a moment survives, and the relaxation keeps the starting symmetry unless such an order lowers it. All this is at 0 K, for perfectly ordered crystals, without zero-point energy, spin–orbit coupling or a Hubbard U. VASP gives the energies, forces and stresses, and our own optimiser moves the atoms and the cell, with the stress corrected for the finite cutoff."}, "values": {"volume_Å3_per_atom": 26.87, "density_g_per_cm3": 2.82, "formation_energy_eV_per_atom": -0.386, "band_gap_eV": 1.84, "least_direct_gap_eV": 2.04, "magnetic_order": "none"}, "structure": {"cell": {"a": 5.827, "c": 9.495}, "sites": [["In", "2a", 0, 0, 0], ["P", "2c", 0, 0.5, 0.25], ["S", "8g", 0.1928, 0.2645, 0.3678]], "relaxed_in": "vdW-DF2", "starting_structure": "a measured one from the Crystallography Open Database", "before_relaxation": {"space_group": "I-4", "cell": {"a": 5.623, "c": 9.058}, "sites": [["In", "2a", 0, 0, 0], ["P", "2c", 0, 0.5, 0.25], ["S", "8g", 0.1943, 0.2611, 0.3698]]}}, "measured": ["Measured at an unlisted temperature: a = 5.623 Å and c = 9.058 Å (Diehl and Carpentier, Acta Crystallographica B 34, 1097, 1978; COD 2106498). The relaxed volume is 12.6% larger. In the measured cell, the relaxed fractional coordinates put every atom within 0.03 Å of its measured place."], "notes_on_the_results": {"notes": ["Relaxed InPS₄: space group I-4, 6 atoms in the primitive cell, 26.87 Å³ per atom, 2.82 g/cm³", "Neighbours: In has 4 S at 2.58 Å [InS₄ tetrahedron, angles 104 to 122°]. P has 4 S at 2.10 Å. S has 1 P at 2.10 Å and 1 In at 2.58 Å (P–S–In 106°).", "Formation energy: −0.386 eV per atom, from tetragonal In (space group I4/mmm), black P (space group Cmce; measured enthalpies start from red P or else from white P, which lies higher) and orthorhombic S₈ (space group Fddd).", "Magnetism: no moments survive from a start with parallel spins.", "Band gap (vdW-DF2): 1.84 eV, indirect, from the zone-boundary point k = (0.5, 0.5, 0) to Γ. The least direct gap is 2.04 eV, at the zone-boundary point k = (0.5, 0.5, 0). Here k is in the reciprocal axes of the conventional cell."]}, "run_times": {"this_calculation": ["VASP, vdW-DF2 single point, 2 runs (6 atoms): 21 s (3×3×3 k-mesh, spin-polarised, light settings) and 29 s (5×5×5 k-mesh) on 16 vCPUs.", "The learned potential PET-OMat, finite-difference Hessian to precondition DFT's relaxation (6 atoms): 10 s on 4 vCPUs (Intel Xeon).", "VASP, vdW-DF2 relaxation (6 atoms, 3×3×3 k-mesh, 3 steps): 55 s on 16 vCPUs (AMD EPYC).", "VASP, vdW-DF2 single point with band energies (6 atoms, 4×4×4 k-mesh, bands at 80 k-points): 55 s on 16 vCPUs (Intel Xeon).", "Together these used 43 vCPU-minutes."]}}